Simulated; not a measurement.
{"film": "amorphous In–Ga oxide (In:Ga = 2:1)", "defect": "an oxygen vacancy", "method": "Plane-wave PAW DFT in VASP 6.6.1, with the potentials In_d, Ga_d_GW, Zn, O and H, at 450 eV, in a periodic amorphous cell of about 72 metal atoms, made self-consistent at the one k-point (¼, ¼, ¼). Each run begins with a rough one in PBEsol, which in a charged cell gives a BRMIX warning, as it starts from neutral atoms. Every run is a single point at a structure that r²SCAN relaxed in our DFT code, in a cell that a learned potential had quenched. A defect's structure is a minimum from a search about one site. It needn't be the lowest there, nor its charge the stable one. The cell has one defect for about 100 O, and a uniform background cancels any charge. Its O are matched to the perfect film's by the least movement, which also names any vacant site, and a distance from the defect is from the nearest of that site and its H. r²SCAN and LAK are meta-GGAs, and HSE06 is a screened hybrid. A shift is a core electron's binding energy, as XPS sees it, less its element's mean in the perfect cell. An initial-state shift has no hole, and is that of the depth of r²SCAN's 1s level, for the metals too. A shift with the hole comes from the cost in total energy of taking an electron from one atom's O 1s, In 3d, Ga 2p or Zn 2p shell and out of the cell, while the valence electrons relax, without spin, and the atoms and the other core electrons are held. That cost less the 1s level's depth is set against its mean over eight O, or two atoms of that metal, drawn at random from the perfect cell, and the difference is added to the initial-state shift. A defect's cell is aligned with the perfect one on the levels of the half of the atoms that lie furthest from the defect. The atoms described are any hydroxyl's O, the nearest metal to any H on metal and, where electrons are trapped, the nearby metal or pair of metals whose spheres gain most s electrons in r²SCAN. Beside an H, those must also match the metals that hold the electrons in our DFT code. If that leaves no O or no metal, the most changed one is added, which is that within 4 Å whose 1s level the defect moves most, up or down. In, Ga and Zn count as bonded to O within 2.65, 2.35 and 2.5 Å, and to H within 2.45, 2.2 and 2.25, and H to O within 1.3.", "film's_making": "The film is modelled by 8 cubic, periodic and stoichiometric cells of 180 atoms, with no surface and no hydrogen of their own. A learned potential cooled each from a melt, at 10 K/ps from 1,900 to 700 K, at no pressure. r²SCAN relaxed the cells to zero pressure, though a cube keeps a shear stress of about 1 GPa, and aged them: it put a vacancy (neutral, and +2) or a proton at each O, or a hydride beside each metal atom, relaxed, undid that and relaxed again, and kept any form that was over 0.04 eV lower with no O–O or metal–metal bond. A wider search can still find lower ones. A sputtered or ALD film isn't made so, and its structure may differ.", "known_errors": "An initial-state shift can have the wrong sign beside a defect: in our first 450 or so defects, r²SCAN's hole added 0.4 to 1.0 eV at a hydroxyl, and took 0.3 to 1.0 eV from a metal with trapped electrons, 0.2 ± 0.1 from a hydride's metal and 0.1 ± 0.2 from an O beside a vacancy. Beside a charged defect that was alone, with no free carriers, the shifts would be roughly 0.2 eV higher for each positive charge and lower for each negative one, which can be 100% of them, and that isn't added. The few drawn atoms leave the zero of the shifts with a hole unsure by about 0.04 eV, or 8% of a shift of 0.5 eV. In five defects' cells, a cutoff of 600 eV or four k-points moved r²SCAN's shifts by at most 0.01 eV, or 2% of their mean size. Between gases, such shifts were within about 5% of those of PySCF with all electrons, though each metal had only two or three gases. No larger cell was tried, and no second code has repeated a film.", "lab_check": "Against hydroxyls' measured O 1s shifts in eight crystalline hydroxides and oxyhydroxides, r²SCAN's were 14% (0.16 eV) off on average, mostly too small, which passes our bar of 25%. LAK's and HSE06's were 12% off. In amorphous InGaZnO₄, ZnGa₂O₄ and ZnAl₂O₄, seven separations of O 1s from a metal's line, less the same in that metal's own oxide, were 92% (0.23 eV) off in r²SCAN, which misses that bar, though the sources themselves scatter by 0.1 to 0.3 eV. The shifts of metal–metal bonds in GaSe and InSe had the right sign and were 33% too small, but are too few for a test. No shift at a vacancy or a hydride was checked.", "series": "XPS shifts: oxygen vacancies in amorphous In–Ga oxide (In:Ga = 2:1)", "cell": {"name": "cell 6, site 137", "atoms_with_no_defect": "In48 Ga24 O108", "side_Å": 13.28, "film's_density_g/cm³": 6.44}, "charge": "0", "metals_about_the_vacant_site_in_the_perfect_film": "In2Ga", "atoms_within_4_Å_of_the_defect_or_described_below,_by_their_numbers_in_this_cell,_xyz_in_Å": "the vacant site: 0.00 0.00 0.00; In 14: 0.00 1.53 0.60; Ga 55: 0.46 -1.18 1.12; In 28: 1.46 0.85 -2.04; O 161: 2.47 1.17 -0.28; O 123: 0.09 2.51 -1.36; O 149: 0.46 -2.82 0.25; O 156: -0.02 -0.22 -2.93; O 154: -0.71 -1.52 2.52; O 167: 2.24 -1.10 1.76; O 122: -2.11 2.24 0.27; O 100: 2.33 -1.37 -1.58; O 138: -0.19 1.65 2.70; In 47: -1.89 -0.97 -2.54; O 124: -2.57 1.07 -2.13; O 129: -3.13 -1.33 -0.89; In 31: 3.48 -0.72 0.11; In 6: -3.59 0.66 -0.32; In 1: 1.08 -3.07 -1.70; In 45: -1.81 0.13 3.28; O 98: -3.46 -0.11 1.73; O 126: 1.51 3.34 1.29", "atoms": [{"line": "O 1s of atom 161", "is": "the most changed O within 4 Å", "neighbours_(and_how_many_O_each_metal_has)": "In at 2.05 Å (6 O), In at 2.12 Å (6 O), In at 2.17 Å (6 O), In at 2.65 Å (5 O)", "from_the_defect_Å": 2.75, "in_the_perfect_film": "In at 2.05 Å (6 O), In at 2.08 Å (6 O), In at 2.15 Å (6 O)", "moved_from_there_Å": 0.12, "initial-state_shift_in_r²SCAN_eV": -0.04, "of_which_the_change_from_the_perfect_film_eV": 0.35, "shift_with_the_hole_eV": {"r²SCAN": -0.23, "LAK": -0.24, "HSE06": -0.24}}, {"line": "In 3d of atom 14", "is": "a metal with a share of the trapped electrons", "neighbours": "O at 2.12, 2.19, 2.26, 2.45 and 2.65 Å; nearest metal Ga at 2.79 Å", "from_the_defect_Å": 1.64, "in_the_perfect_film": "O at 2.07, 2.11, 2.13, 2.13 and 2.19 Å; nearest metal In at 3.09 Å", "moved_from_there_Å": 0.49, "s_electrons_gained_in_r²SCAN": 0.1, "initial-state_shift_in_r²SCAN_eV": 0.52, "of_which_the_change_from_the_perfect_film_eV": 0.39, "shift_with_the_hole_eV": {"r²SCAN": -0.03, "LAK": -0.02, "HSE06": -0.07}}, {"line": "Ga 2p of atom 55", "is": "a metal with a share of the trapped electrons", "neighbours": "O at 1.85, 1.87 and 1.89 Å; nearest metal In at 2.79 Å", "from_the_defect_Å": 1.69, "in_the_perfect_film": "O at 1.82, 1.84, 1.84 and 1.86 Å; nearest metal Ga at 3.24 Å", "moved_from_there_Å": 0.19, "s_electrons_gained_in_r²SCAN": 0.07, "initial-state_shift_in_r²SCAN_eV": -0.04, "of_which_the_change_from_the_perfect_film_eV": 0.31, "shift_with_the_hole_eV": {"r²SCAN": -0.6, "LAK": -0.66, "HSE06": -0.62}}], "other_atoms_within_4_Å": {"columns": "the atom (and its neighbours), its distance from the defect in Å, its initial-state shift in r²SCAN, and the change in that from the perfect film, in eV", "rows": ["In 28 (6 O) 2.64 0.42 0.47", "O 123 (In4) 2.85 0.69 0.00", "O 149 (InGa2) 2.86 -0.37 0.01", "O 156 (In3) 2.94 0.10 0.19", "O 154 (InGa2) 3.03 0.10 -0.10", "O 167 (In2Ga) 3.06 -0.12 -0.10", "O 122 (In3Ga) 3.09 0.04 -0.09", "O 100 (In3Ga) 3.13 0.11 -0.11", "O 138 (In3Ga) 3.17 0.00 -0.17", "In 47 (5 O) 3.31 0.00 0.09", "O 124 (In4) 3.51 -0.06 -0.02", "O 129 (In4) 3.52 -0.43 -0.02", "In 31 (6 O) 3.56 -0.51 0.03", "In 6 (6 O) 3.67 -0.10 0.00", "In 1 (6 O) 3.67 -0.21 0.03", "In 45 (6 O) 3.75 -0.13 -0.04", "O 98 (In4) 3.87 -0.01 -0.06", "O 126 (In4) 3.88 0.15 -0.32"]}, "initial-state_shifts_in_r²SCAN_of_the_cell's_107_O": {"mean_change_from_the_perfect_film_of_the_13_within_4_Å_eV": -0.03, "greatest_eV": {"here": 0.79, "at_the_same_sites_in_the_perfect_film": 0.8}, "number_over_+0.8_eV": {"here": 0, "at_the_same_sites_in_the_perfect_film": 0}}, "mean_seconds_for_one_hole_on_16_vCPUs,_with_the_last_two_starting_from_r²SCAN's_orbitals": {"the start in PBEsol": 383, "r²SCAN": 576, "LAK": 654, "HSE06": 2662}, "run_times": ["r²SCAN ground state, with core levels and field gradients, in VASP, 2 runs (179 to 180 atoms): 545 to 816 s each on 16 vCPUs (AMD EPYC, Intel Xeon).", "single points with a core hole in r²SCAN, then LAK, then HSE06, in VASP, 3 runs (179 atoms): 3,875 to 4,747 s each on 16 vCPUs (AMD EPYC).", "LAK ground state, with core levels and field gradients, in VASP (179 atoms): 891 s on 16 vCPUs (AMD EPYC).", "HSE06 ground state, with core levels and field gradients, in VASP (179 atoms): 2,913 s on 16 vCPUs (AMD EPYC)."]}